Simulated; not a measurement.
{"formula": "Ti3Pt4In", "space_group": "Pmma", "property": "Bader charges", "method": {"name": "r²SCAN, with Bader's analysis of the density", "program": "our DFT code", "known_error": "In our tests on over 100 crystals, our DFT code's and VASP's mean charges of an element differed by 0.01 e in the median, and by about 0.3 e at most, in perchlorates, where our DFT code's match a calculation with all the electrons."}, "notes": ["Sites are numbered by element in the order of the structure's list, and are given only where an element's atoms differ by 0.05 e or more.", "A Bader charge is not an oxidation state: in a salt it's usually smaller, and in an alloy it also counts how the atoms share the space.", "Our own script averages the atoms' charges, and gives any maximum of the density on a bond between two like atoms of a non-metal or metalloid to those atoms.", "Electrons between the atoms, as in an electride, count as an atom's unless the density has a maximum there.", "The values leave out spin–orbit coupling.", "The remaining notes are on the crystal's structure and ground state.", "r²SCAN can give a metal moments that are too large, or that the real one lacks, and can choose the wrong order."], "values": {"mean_charges_e": {"Ti": 1.46, "Pt": -1.26, "In": 0.67}, "charges_of_unlike_sites_e": {"Ti1": 1.5, "Ti2": 1.42, "Ti3": 1.45}, "mean_basin_volumes_Å3": {"Ti": 9.9, "Pt": 20.8, "In": 14.6}}, "structure": {"cell": {"a": 9.267, "b": 5.68, "c": 4.851}, "sites": [["Ti", "2a", 0, 0, 0], ["Ti", "2e", 0.25, 0, 0.3831], ["Ti", "2f", 0.25, 0.5, 0.3964], ["Pt", "4h", 0, 0.2446, 0.5], ["Pt", "4k", 0.25, 0.2432, 0.8737], ["In", "2b", 0, 0.5, 0]], "relaxed_in": "r²SCAN", "starting_structure": "a calculated one from the Alexandria database"}, "ground_state": {"method": "r²SCAN", "program": "our DFT code", "energy_above_hull_meV_per_atom": 80, "magnetic_order": "antiferromagnetic"}, "run_times": {"this_property": ["Our DFT code, r²SCAN single point with Bader charges (32 atoms, 192 k-points, spin-polarised): 1.7 min on 16 vCPUs (Intel Xeon)."]}}